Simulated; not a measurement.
{"formula": "Th4CmO10", "space_group": "I4/mmm", "property": "refractive index and optical absorption", "method": {"name": "r²SCAN by independent particles, moved to HSE06's gap, without excitons, local fields, phonons or spin–orbit coupling", "program": "dft", "known_error": "We have no test on magnets, and in our tests on 54 other crystals with direct gaps over 1.2 eV, it missed the refractive index measured below the gap by 3% on average."}, "notes": ["The onsets share the error of HSE06's gap. In our tests on four magnetic dioxides of actinides, HSE06 missed the measured gap by 0.3 eV on average.", "The remaining notes are on the crystal's structure and ground state.", "Nearly all the compounds of Cm from which the hull is built are copies of like elements' compounds, so a missing competing phase is likelier than usual.", "A partly filled 5f shell has several states in r²SCAN, and a calculation can end in one that is up to 0.1 eV per atom above the lowest, with another gap and another ranking of the magnetic orders.", "The ground state's moments on curium are the spins alone, without the orbital moments that spin–orbit coupling brings. The real moments on curium, and their order, may be quite different, or they may vanish.", "r²SCAN puts the filled 5f levels of curium too high and the empty ones too low, so the real gap may be much wider than r²SCAN's, as it was by 1.5 to 2 eV in our tests of three dioxides.", "r²SCAN can choose the wrong magnetic order, or give one to a crystal that really has none."], "caution": "Some of these results are doubtful; see the notes after them.", "structure": {"cell": {"a": 3.938, "c": 27.794}, "sites": [["Th", "4e", 0, 0, 0.1994], ["Th", "4e", 0, 0, 0.4019], ["Cm", "2a", 0, 0, 0], ["O", "4d", 0, 0.5, 0.25], ["O", "8g", 0, 0.5, 0.0483], ["O", "8g", 0, 0.5, 0.1489]], "relaxed_in": "r²SCAN", "starting_structure": "a guess, made by putting other elements into another crystal's structure, with its cell estimated from like compounds, by learned potentials and a fit to DFT's volumes"}, "values": {"refractive_index_at_long_wavelengths": 2.22, "electronic_permittivity": 4.91, "refractive_index_at_589_nm": 2.2, "refractive_index_at_589_nm_by_polarisation": {"across c": 2.18, "along c": 2.24}, "birefringence_at_long_wavelengths": 0.005, "birefringence_at_589_nm": 0.069, "abbe_number": null, "onset_of_direct_absorption_at_1_per_μm_eV": 1.7, "onset_above_band_gap_eV": 0.47, "onset_of_direct_absorption_at_10_per_μm_eV": 2.7, "direct_absorption_at_589_nm_per_μm": 3.1, "efficiency_of_an_ideal_solar_cell_0.5_μm_thick_by_direct_absorption_percent": 20.1}, "ground_state": {"method": "r²SCAN", "program": "dft", "energy_above_hull_meV_per_atom": 12, "magnetic_order": "antiferromagnetic"}, "notes_on_the_results": {"notes": ["Every transition is moved up by 0.84 eV, which makes the least direct gap 1.23 eV, as in HSE06. That is also its band gap.", "The transition across r²SCAN's least direct gap is forbidden or nearly so: its Kane energy 2|p|²/m is under 0.01 eV. No transition at that point up to 3.0 eV higher has a mean Kane energy of 1 eV.", "Direct absorption that is under 1 per μm, but can still matter in a thick piece, begins at the least direct gap of 1.23 eV.", "The polarisations' onsets lie close together: their spread, from where one reaches 1 per μm to where all do, is 0.05 eV.", "Up to 8 eV, the mean ε₂, smoothed by 0.1 eV, has peaks of 1.1 at 1.9 eV, 1.5 at 2.8 eV, 1.2 at 4.5 eV and 5.9 at 7.6 eV.", "Light of 589 nm lies above the direct gap, so the index there is the real part of a complex one, which we haven't tested and which can change fast with the wavelength. The mean index rises by 0.0926 from 656 to 486 nm, for an Abbe number of 13.0, which doesn't count, since the crystal absorbs at or near those wavelengths.", "Sunlight (AM1.5G) offers 38.5 mA/cm² above the band gap of 1.23 eV, of which a film 500 nm thick on a mirror, with no reflection at its front, absorbs 23.7. With only the radiative loss of a perfect absorber with that gap, a film's efficiency would be 20.1%. That is as uncertain as the absorption near the edge.", "The shift exceeds the gap that it corrects, so the strength of the absorption near the edge is uncertain. Where that absorption is strong, the index is uncertain too, even at long wavelengths. In a magnet one shift for all transitions is crude, and those within an ion's own shell, which colour many such crystals, are missing. If p, d or f levels of Cm form a band edge, spin–orbit coupling mixes them, which can brighten a weak or forbidden transition, though not one that parity forbids. r²SCAN misplaces the f levels of Cm, so the transitions from or to them are unreliable."]}, "run_times": {"this_property": ["HSE06 single point with band energies, 2 runs (30 atoms, 20 k-points, bands at 7 k-points, spin-polarised): 18 to 23 min each on 16 vCPUs (Intel Xeon).", "PBEsol+U single point, 2 runs (30 atoms, 9 k-points, spin-polarised): 64 to 67 s each on 4 vCPUs (Intel Xeon).", "PBEsol+U search for the lowest filling of the orbitals (30 atoms, 9 k-points, spin-polarised, light settings): 28 s on 4 vCPUs (Intel Xeon).", "r²SCAN single point with independent-particle optics, 2 runs (30 atoms, 200 k-points, spin-polarised): 3.3 min (1 k-point for the optics, 155 empty bands) and 78 min (212 empty bands, k·p interpolation between the k-points) on 16 vCPUs (Intel Xeon).", "Together these used 33 vCPU-hours."]}}